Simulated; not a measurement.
{"film": "amorphous In–Ga–Zn oxide (In:Ga:Zn = 2:3:1)", "defect": "one H in an oxygen vacancy", "method": "Plane-wave PAW DFT in VASP 6.6.1, with the potentials In_d, Ga_d_GW, Zn, O and H, at 450 eV, in a periodic amorphous cell of about 72 metal atoms, made self-consistent at the one k-point (¼, ¼, ¼). Each run begins with a rough one in PBEsol, which in a charged cell gives a BRMIX warning, as it starts from neutral atoms. Every run is a single point at a structure that r²SCAN relaxed in our DFT code, in a cell that a learned potential had quenched. A defect's structure is a minimum from a search about one site. It needn't be the lowest there, nor its charge the stable one. The cell has one defect for about 100 O, and a uniform background cancels any charge. Its O are matched to the perfect film's by the least movement, which also names any vacant site, and a distance from the defect is from the nearest of that site and its H. r²SCAN and LAK are meta-GGAs, and HSE06 is a screened hybrid. A quadrupole coupling, as NMR sees it, is C_Q = eQV_zz/h, where V_zz is the largest principal value in size of the electric field gradient at the nucleus, with the atoms at rest and no spin. η is that tensor's asymmetry, from 0 to 1, and near 1 the sign of C_Q means little. Q is 2.85783 for ²H, −25.58 for ¹⁷O, 772 for ¹¹⁵In, 107 for ⁷¹Ga and 122 for ⁶⁷Zn, in mb (Pyykkö, Mol. Phys. 116, 1328, 2018), the last good to 8%. The cores are frozen, so their polarisation is left out. The atoms described are any H, any hydroxyl's O, the nearest metal to any H on metal and, where electrons are trapped, the nearby metal or pair of metals whose spheres gain most s electrons in r²SCAN. Beside an H, those must also match the metals that hold the electrons in our DFT code. If that leaves no O or no metal, the most changed one is added, which is that within 4 Å whose 1s level the defect moves most, up or down. In, Ga and Zn count as bonded to O within 2.65, 2.35 and 2.5 Å, and to H within 2.45, 2.2 and 2.25, and H to O within 1.3.", "film's_making": "The film is modelled by 8 cubic, periodic and stoichiometric cells of 174 atoms, with no surface and no hydrogen of their own. A learned potential cooled each from a melt, at 10 K/ps from 1,900 to 700 K, at no pressure. r²SCAN relaxed the cells to zero pressure, though a cube keeps a shear stress of about 1 GPa, and aged them: it put a vacancy (neutral, and +2) or a proton at each O, or a hydride beside each metal atom, relaxed, undid that and relaxed again, and kept any form that was over 0.04 eV lower with no O–O or metal–metal bond. A wider search can still find lower ones. A sputtered or ALD film isn't made so, and its structure may differ.", "known_errors": "Against PySCF's r²SCAN with all electrons in 11 small molecules, the gradients at In, Ga and Zn were on average 10 to 12% too small with the usual potentials, and 2 to 4% with semicore ones, which free the next s and p shells. With either they were about 4% too small at O, and 3% too large at H. In four cells of amorphous InGaZnO₄, semicore potentials raised In's by 10%, Ga's by 9% and Zn's by 4%. No value here is corrected for that. In five defects' cells with the usual potentials, a cutoff of 600 eV or four k-points moved an element's in r²SCAN by under 1% on average. No larger cell was tried, and no second code has repeated a film.", "lab_check": "Against seven measured couplings of Zn, Ga and O in crystalline oxides and hydroxides, r²SCAN's median miss was 20%, which misses our bar of 15%, LAK's 20% and HSE06's 18%. r²SCAN's were 20 to 26% too small at three Ga, 43% at the one Zn, and up to 17% too large at three O. With semicore potentials, which we tried afterwards, its median miss was 18%. We found none at In or H, or in a film.", "series": "Quadrupole couplings: single H atoms in oxygen vacancies in amorphous In–Ga–Zn oxide (In:Ga:Zn = 2:3:1)", "cell": {"name": "cell 3, site 101", "atoms_with_no_defect": "In24 Ga36 Zn12 O102", "side_Å": 12.95, "film's_density_g/cm³": 5.81}, "charge": "+1", "hydrogen_is": "H on metal", "metals_about_the_vacant_site_in_the_perfect_film": "Ga2Zn", "atoms_within_4_Å_of_the_defect_or_described_below,_by_their_numbers_in_this_cell,_xyz_in_Å": "the vacant site: -0.60 0.00 0.23; H 173: 0.00 0.00 0.00; Ga 52: 1.22 -0.42 -0.92; Ga 32: -0.74 0.11 1.96; O 107: -2.32 0.09 0.87; Zn 66: -2.10 -1.16 -0.80; O 80: 0.08 -1.56 2.07; O 163: 2.36 -1.25 0.31; O 78: -1.35 -0.30 -2.40; O 81: 1.69 1.13 -1.86; O 90: 0.10 1.67 2.36; Zn 68: -2.10 2.38 -0.22; O 142: -0.31 2.81 -0.61; O 119: -0.91 -2.79 -0.53; O 159: 1.15 -1.67 -2.32; Ga 25: -0.83 -3.03 1.30; Ga 28: 1.95 -1.62 2.08; O 104: -1.81 -0.11 3.56; Ga 56: -3.36 -0.04 2.45; O 140: -3.26 1.59 -1.52; Ga 45: -0.15 -1.10 -3.55; O 73: -2.67 -2.94 1.34; Ga 48: 2.81 2.36 -1.03; In 13: 0.45 3.63 1.13; In 15: 0.33 2.76 -2.72; Ga 40: -2.46 1.02 -3.10", "about_this_form": ["The film doesn't go back once this defect is undone, so its changes include a lasting rearrangement."], "nuclei": [{"nucleus": "²H of atom 173", "is": "an H on metal", "neighbours_(and_how_many_O_each_metal_has)": "Ga at 1.58 Å (3 O), Ga at 2.10 Å (4 O); nearest O at 2.48 and 2.59 Å", "C_Q_MHz": {"r²SCAN": 0.082, "LAK": 0.085, "HSE06": 0.083}, "η": {"r²SCAN": 0.1, "LAK": 0.1, "HSE06": 0.11}}, {"nucleus": "¹⁷O of atom 107", "is": "the most changed O within 4 Å", "neighbours_(and_how_many_O_each_metal_has)": "Ga at 1.89 Å (4 O), Ga at 1.92 Å (4 O), Zn at 2.10 Å (4 O)", "from_the_defect_Å": 1.84, "in_the_perfect_film": "Ga at 1.84 Å (4 O), Ga at 2.05 Å (5 O), Zn at 2.14 Å (5 O), Zn at 2.34 Å (4 O)", "moved_from_there_Å": 1.25, "in_the_perfect_film_in_r²SCAN": {"C_Q_MHz": -3.29, "η": 0.71}, "C_Q_MHz": {"r²SCAN": 3.86, "LAK": 3.74, "HSE06": 3.97}, "η": {"r²SCAN": 0.34, "LAK": 0.3, "HSE06": 0.34}}, {"nucleus": "⁷¹Ga of atom 52", "is": "the nearest metal to an H on metal", "neighbours": "O at 1.87, 1.87 and 1.88 Å; H at 1.58 Å; nearest metal Ga at 3.04 Å", "from_the_defect_Å": 1.58, "in_the_perfect_film": "O at 1.87, 1.87, 1.88 and 1.89 Å; nearest metal Ga at 3.06 Å", "moved_from_there_Å": 0.32, "in_the_perfect_film_in_r²SCAN": {"C_Q_MHz": 13.4, "η": 0.55}, "C_Q_MHz": {"r²SCAN": 18.6, "LAK": 18.5, "HSE06": 18.9}, "η": {"r²SCAN": 0.78, "LAK": 0.78, "HSE06": 0.78}}], "other_atoms_within_4_Å": {"columns": "the atom (and its neighbours), its distance from the defect in Å, C_Q in MHz in the perfect film in r²SCAN, the same here in r²SCAN, LAK and HSE06, and η here in r²SCAN", "rows": ["Ga 32 (4 O and 1 H, was 4 O) 1.75 16.5 -17.9 -18.1 -18.6 0.64", "Zn 66 (4 O, was 5 O) 2.15 -9.3 9.1 9.3 9.3 0.40", "O 80 (Ga3) 2.50 5.18 6.26 5.91 6.42 0.28", "O 163 (InGa2) 2.69 5.97 5.39 4.96 5.67 0.69", "O 78 (Ga2Zn) 2.74 4.70 4.79 4.49 4.99 0.54", "O 81 (InGa2) 2.76 5.47 4.87 4.64 5.03 0.24", "O 90 (InGa2) 2.80 4.88 -4.11 -3.82 -4.31 0.90", "Zn 68 (3 O, was 4 O) 2.85 29.2 44.7 45.6 45.5 0.16", "O 142 (In2Zn) 2.89 6.87 6.41 5.96 6.62 0.53", "O 119 (InGaZn2) 2.90 -2.89 3.16 2.98 3.27 0.73", "O 159 (In2Ga2, was InGa2) 3.08 -3.13 -2.58 -2.50 -2.65 0.86", "Ga 25 (4 O) 3.22 -11.2 14.9 14.8 15.2 0.76", "Ga 28 (4 O) 3.28 25.3 19.9 19.8 20.4 0.79", "O 104 (InGa2Zn, was InGa2) 3.55 4.40 3.42 3.16 3.58 0.70", "Ga 56 (4 O) 3.55 -13.3 18.6 18.6 19.1 0.10", "O 140 (Ga2Zn) 3.56 4.40 5.34 4.94 5.53 0.60", "Ga 45 (4 O) 3.72 -16.1 -16.0 -16.1 -16.8 0.18", "O 73 (Ga2Zn) 3.76 -3.56 4.02 3.78 4.16 0.85", "Ga 48 (4 O) 3.81 20.4 20.7 20.7 21.6 0.19", "In 13 (5 O, was 4 O) 3.83 -355 -286 -283 -306 0.59", "In 15 (6 O) 3.89 123 127 124 132 0.75", "Ga 40 (4 O) 3.95 10.1 13.3 13.3 13.8 0.53"]}, "run_times": ["r²SCAN ground state, with core levels and field gradients, in VASP, 2 runs (174 atoms): 784 to 840 s each on 16 vCPUs (AMD EPYC).", "LAK ground state, with core levels and field gradients, in VASP (174 atoms): 682 s on 16 vCPUs (AMD EPYC).", "HSE06 ground state, with core levels and field gradients, in VASP (174 atoms): 2,801 s on 16 vCPUs (Intel Xeon)."]}